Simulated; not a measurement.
{"formula": "TiTaV4", "space_group": "F-43m", "property": "magnetic ground state among collinear orders", "method": {"name": "r²SCAN", "program": "dft", "known_error": "On metals with no moment on V to Ni or in an f shell in our tests, it told rightly whether a magnet has a net moment or is an antiferromagnet in 4 of 7, gave moments to 7 of 18 that have no magnetic order, and made weak magnets' moments several times too large. Its competing phases and elements may have used any of our builds. Put on one zero, their energies agreed within 0.13 meV per atom in nine of ten, but about one magnetic run in fifty ended in another state."}, "notes": ["The moments are spins alone, and a site's is that within a sphere whose radius is about 0.4 of its atom's shortest bond.", "The values with spin–orbit coupling rest on a further run, with no atom moved and the spins started along c. All the others leave it out.", "Moments that are too large can reverse the polarisation's sign, as they do in iron.", "In our tests r²SCAN made most magnetic metals' net moments too large, a few by over half. A weak moment can be several times too large, and even a large one may not be real."], "caution": "Some of these results are doubtful; see the notes after them.", "structure": {"cell": {"a": 7.088}, "sites": [["Ti", "4a", 0, 0, 0], ["Ta", "4c", 0.25, 0.25, 0.25], ["V", "16e", 0.625, 0.625, 0.625]], "relaxed_in": "r²SCAN", "starting_structure": "a calculated one from the Alexandria database"}, "values": {"magnetic_order": "ferromagnetic", "kind_of_order_is_decided_in_this_method": false, "net_moment_μB_per_formula_unit": 1.47, "magnetisation_T": 0.19, "site_moments_μB": {"Ti": 0.23, "V": 0.18}, "spin_polarisation_at_fermi_level_percent": -37, "with_spin_orbit": {"sizes_of_spin_moments_μB": {"Ti": 0.14, "V": 0.16}, "net_spin_moment_μB_per_formula_unit": 1.15}, "without_it_on_the_same_k_points": {"sizes_of_spin_moments_μB": {"Ti": 0.21, "V": 0.21}, "net_spin_moment_μB_per_formula_unit": 1.57}, "list_of_orders": [{"order": "parallel spins", "energy_meV_per_magnetic_atom": 0}, {"order": "no moments", "energy_meV_per_magnetic_atom": 4.0}]}, "ground_state": {"method": "r²SCAN", "program": "dft", "energy_above_hull_meV_per_atom": 77}, "notes_on_the_results": {"notes": ["By their coarse meshes of k-points, the list's energies can be several meV off.", "The polarisation is averaged over about 0.1 eV, and is negative since it favours the minority spin.", "The magnetic order is undecided, since the lowest states are too close to rank with confidence. One of them has no moments, and the values are for another. DFT often gives a metal weak moments that the real one lacks, so this one's may not be real.", "This is the lowest state found from seven collinear starts. The list's distances and energies, per Ti or V atom, are from rougher runs with fewer k-points, on the structure relaxed from parallel spins. With the full k-points, and relaxed only where that promised a gain, the best other state lies 2.5 meV per Ti or V atom higher."]}}